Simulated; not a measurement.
{"material": "amorphous SiO₂/largely crystalline HfO₂ with an oxide layer of 75% Ti and 25% Mo", "family": "dipole layers between amorphous silica and largely crystalline hafnia", "design": {"dopant": "Ti", "codopant": "Mo", "share": 25}, "added_cations_1e14_per_cm2": {"Mo": 1.81, "Ti": 5.44}, "method": "Learned potentials made this structure. NEP89 quenched the two films, and PET-MAD relaxed them, and then, with every mass set to 25 u, melted the middle of the stack at 5000 K, held it at 3200 K for 4.5 ps, cooled it to 1400 K in 9 ps and then to 100 K, and relaxed it. r²SCAN at 500 eV (PAW, Γ point, dipole correction) then relaxed it for up to 12 steps, towards 0.12 eV/Å. Atoms tagged 0 stayed where the potentials put them, and those tagged 2 moved as one body. The undoped stacks' and crystalline oxides' values were calculated beforehand in the DFT code, with the same PAW files. A threshold shift is the vacuum step of a blank, which is the same stack with a layer of HfO₂, less this stack's.", "check_against_measurements": "This method missed its check: for six elements, differences between mean shifts were 0.32 V off, where 0.25 was allowed and predicting no change gives 0.44. That supports a large change's direction, and not its size. The other quantities are unchecked. No measured shift was compared for Mo. Measured with Ti alone, in other stacks: about +0.25 V for 1 nm of its oxide (Maeng et al., Applied Physics Letters 96, 082905, 2010).", "limits": "There is no silicon channel, gate metal or fixed charge, and the layer was put at the interface by hand. The potentials have no explicit long-range electrostatics. PET-MAD's energies favour large dipoles more than r²SCAN's do, so it probably exaggerates differences between layers. The slab's free faces can set its gap. The melt's height is fixed by an assumed volume for each oxide, which the added thickness mostly repeats.", "note": "This is one small glass. Its step scatters from glass to glass by 0.6 to 1.2 V, depending on the layer, so only the mean of many is a prediction. A state's shares are as the DFT code divides it among the atoms, and another division would give other shares.", "zero_of_the_shifts": "The blank only adds HfO₂ to HfO₂, which should shift nothing, yet its vacuum step lies 0.26 ± 0.05 V from that of the stack with no layer, for an unknown cause. So the zero of these shifts is unsure by about that much, and those from the blank were mostly more negative than the measured ones. This layer's mean shift is negative from the blank and positive from the stack with no layer, so the calculation doesn't show which way it moves a threshold.", "threshold_shift_of_all_cells_V": {"mean": -0.128, "standard_error": 0.061, "cells": 125, "mean_from_the_stack_with_no_layer": 0.131}, "r2SCAN": {"vacuum_step_hafnia_less_silica_eV": -0.753, "slab_gap_eV": 3.055, "highest_filled_state_shares": {"O": 0.93, "Si": 0.0, "Hf": 0.06, "Ti": 0.01, "Mo": 0.0}, "lowest_empty_state_shares": {"O": 0.21, "Si": 0.01, "Hf": 0.03, "Ti": 0.72, "Mo": 0.03}, "threshold_shift_V": -1.632, "largest_force_left_eV_per_angstrom": 0.076, "dopants": {"Mo": {"effective_coordination_number": 3.77, "oxygen_bond_angstrom": 1.774, "share_of_its_oxygens_on_Si": 0.0, "share_of_its_oxygens_on_Hf": 0.56}, "Ti": {"effective_coordination_number": 4.09, "oxygen_bond_angstrom": 1.851, "share_of_its_oxygens_on_Si": 0.3, "share_of_its_oxygens_on_Hf": 0.57}}, "Si_O_Si_bridges": 44, "oxygens_on_one_Si": 8, "O_O_bonds": 0}, "structure_from_the_learned_potentials": {"cell_angstrom": [10.5, 10.5, 30.0], "elements": "O Si Si Si O O O Si O O O Si Si O Si O Si Si Si O Si O O Si O O O Si Si O O O O O Si O O Si O O Si O O O O Si O O Si O O O O Si O Si O O O Si Si O O Si O O O O O O O O Hf O O Hf O O O O Hf O O Hf Hf O Hf O O O Hf O Hf O O O O O Hf O Hf O O O Hf O O Hf O O Hf Hf O O Hf O O O O Hf Hf O O O O Hf O Hf O O Hf O O O Hf O O O Hf O Hf O O Hf Ti Ti Ti O O O O Mo O O O O O O O Ti Ti O Mo Ti O O O O O O", "tags": "11100011111001000110111001011001110001011000001100101011000001110010000121212211121221122211111221212111221211112122221122111122221211222222112111111111111111111111111111", "positions_angstrom": [[6.455, 2.583, 10.58], [5.182, 3.263, 11.343], [6.45, 7.284, 9.415], [1.159, 3.825, 6.278], [6.919, 7.622, 6.294], [6.469, 1.469, 6.515], [10.124, 4.51, 10.339], [9.444, 4.515, 11.813], [6.67, 9.31, 12.902], [9.856, 1.124, 13.255], [1.516, 9.977, 10.959], [8.874, 3.632, 6.604], [10.361, 4.846, 8.779], [4.108, 3.4, 14.651], [3.841, 4.795, 6.082], [1.033, 4.197, 7.865], [7.846, 0.888, 7.193], [6.981, 1.081, 10.194], [4.595, 9.581, 10.261], [4.77, 3.497, 5.683], [6.701, 5.808, 11.986], [7.948, 0.691, 11.459], [9.579, 2.876, 18.958], [8.081, 8.376, 7.178], [1.217, 0.791, 8.515], [8.262, 5.507, 12.375], [1.856, 8.238, 7.696], [3.168, 9.669, 14.477], [0.562, 10.471, 9.742], [8.982, 2.022, 6.897], [10.392, 9.069, 9.147], [5.8, 4.476, 12.264], [4.185, 9.277, 11.82], [5.405, 8.208, 10.145], [2.26, 1.358, 7.412], [3.602, 4.779, 7.681], [3.718, 9.927, 8.905], [9.346, 1.5, 11.77], [2.317, 4.683, 5.49], [8.886, 3.031, 11.921], [3.53, 2.175, 13.759], [7.567, 8.204, 8.737], [1.594, 2.268, 6.263], [10.159, 4.002, 5.652], [4.715, 6.122, 5.76], [6.066, 3.047, 6.566], [4.268, 2.331, 12.287], [5.609, 0.298, 10.242], [0.318, 7.854, 8.171], [0.245, 6.421, 8.945], [10.2, 1.176, 10.445], [8.157, 9.908, 6.636], [4.327, 8.534, 14.192], [4.162, 3.597, 8.623], [0.132, 4.792, 12.909], [5.276, 8.537, 12.865], [7.372, 3.883, 6.042], [3.384, 2.216, 8.224], [7.768, 0.681, 8.778], [3.17, 9.232, 7.529], [5.41, 7.195, 6.77], [4.194, 3.895, 10.2], [6.925, 6.148, 10.426], [0.919, 9.117, 12.239], [5.585, 6.609, 8.285], [2.811, 0.039, 6.636], [1.895, 2.284, 13.763], [9.612, 7.793, 7.05], [8.996, 4.578, 7.926], [4.389, 8.449, 6.838], [5.712, 3.369, 8.138], [1.214, 7.548, 11.869], [4.265, 10.434, 24.082], [4.339, 2.07, 20.325], [5.737, 10.436, 22.697], [1.63, 6.512, 16.944], [2.972, 8.692, 24.454], [8.257, 6.934, 22.502], [9.124, 5.686, 15.948], [9.327, 0.188, 20.155], [0.454, 3.429, 17.616], [8.26, 3.435, 22.504], [8.236, 0.502, 17.293], [4.265, 3.435, 24.084], [6.849, 5.188, 22.988], [2.744, 0.039, 18.93], [3.658, 6.683, 20.266], [5.732, 6.936, 22.695], [0.166, 1.684, 24.505], [0.165, 8.686, 24.507], [4.373, 5.341, 14.622], [7.588, 0.781, 14.701], [8.767, 3.779, 20.552], [0.374, 10.162, 18.102], [2.092, 3.518, 18.609], [3.012, 10.436, 22.496], [5.413, 8.684, 24.51], [5.325, 1.171, 16.374], [9.517, 3.435, 24.085], [0.088, 7.811, 16.911], [1.598, 5.189, 22.983], [1.562, 1.879, 16.653], [1.553, 1.679, 20.863], [4.224, 8.503, 20.729], [1.602, 1.687, 22.981], [0.481, 6.938, 22.692], [9.335, 7.491, 19.376], [6.852, 1.685, 22.99], [7.559, 5.517, 18.086], [6.003, 10.256, 19.594], [9.395, 9.457, 16.562], [7.662, 0.738, 19.267], [5.737, 3.436, 22.698], [7.023, 4.727, 20.634], [1.601, 8.688, 22.98], [0.486, 10.437, 22.691], [0.164, 5.186, 24.507], [5.41, 5.186, 24.51], [2.762, 9.506, 16.051], [2.742, 3.398, 20.404], [9.515, 6.936, 24.084], [8.263, 10.429, 22.504], [4.354, 4.745, 20.281], [3.416, 6.109, 16.109], [1.972, 5.332, 20.879], [4.216, 10.403, 20.325], [3.01, 3.438, 22.5], [9.52, 10.433, 24.084], [8.223, 5.188, 24.458], [8.226, 1.688, 24.459], [0.432, 6.687, 20.134], [2.97, 5.191, 24.454], [7.157, 2.052, 20.794], [1.182, 4.688, 16.148], [6.85, 8.686, 22.988], [3.005, 6.945, 22.498], [0.484, 3.438, 22.692], [2.973, 1.688, 24.453], [4.262, 6.937, 24.083], [5.414, 1.685, 24.51], [0.715, 10.426, 20.117], [5.151, 4.255, 17.834], [8.223, 8.685, 24.46], [5.809, 3.342, 19.748], [0.476, 1.661, 14.76], [9.03, 6.798, 17.717], [1.475, 6.2, 13.004], [9.823, 9.304, 12.366], [2.263, 6.991, 18.858], [1.187, 8.606, 20.838], [6.829, 2.358, 18.293], [5.913, 5.778, 17.47], [9.895, 5.227, 20.97], [6.958, 3.317, 15.725], [5.079, 6.881, 18.589], [0.341, 0.054, 15.567], [8.766, 8.878, 14.758], [5.786, 6.925, 12.762], [7.997, 8.129, 17.207], [1.879, 0.175, 17.185], [8.32, 9.94, 13.485], [1.853, 9.469, 13.535], [6.934, 1.676, 16.204], [10.261, 4.912, 14.976], [9.976, 3.031, 15.479], [6.003, 6.066, 15.69], [0.208, 5.536, 18.285], [3.805, 0.643, 14.223], [3.186, 5.748, 13.092], [0.937, 6.573, 14.639]]}, "structure_after_r2SCAN": {"cell_angstrom": [10.5, 10.5, 30.0], "elements": "O Si Si Si O O O Si O O O Si Si O Si O Si Si Si O Si O O Si O O O Si Si O O O O O Si O O Si O O Si O O O O Si O O Si O O O O Si O Si O O O Si Si O O Si O O O O O O O O Hf O O Hf O O O O Hf O O Hf Hf O Hf O O O Hf O Hf O O O O O Hf O Hf O O O Hf O O Hf O O Hf Hf O O Hf O O O O Hf Hf O O O O Hf O Hf O O Hf O O O Hf O O O Hf O Hf O O Hf Ti Ti Ti O O O O Mo O O O O O O O Ti Ti O Mo Ti O O O O O O", "tags": "11100011111001000110111001011001110001011000001100101011000001110010000121212211121221122211111221212111221211112122221122111122221211222222112111111111111111111111111111", "positions_angstrom": [[6.5, 2.547, 10.559], [5.215, 3.19, 11.326], [6.468, 7.26, 9.412], [1.159, 3.825, 6.278], [6.919, 7.622, 6.294], [6.469, 1.469, 6.515], [10.136, 4.434, 10.315], [9.501, 4.408, 11.802], [6.817, 9.14, 12.787], [9.932, 0.916, 13.213], [1.619, 9.889, 10.891], [8.874, 3.632, 6.604], [10.361, 4.846, 8.779], [4.213, 3.217, 14.624], [3.841, 4.795, 6.082], [1.033, 4.197, 7.865], [7.846, 0.888, 7.193], [7.006, 1.037, 10.199], [4.611, 9.555, 10.256], [4.77, 3.497, 5.683], [6.766, 5.712, 11.94], [7.981, 0.611, 11.434], [9.814, 2.445, 18.836], [8.081, 8.376, 7.178], [1.217, 0.791, 8.515], [8.32, 5.409, 12.322], [1.856, 8.238, 7.696], [3.29, 9.509, 14.401], [0.606, 10.438, 9.743], [8.982, 2.022, 6.897], [10.392, 9.069, 9.147], [5.864, 4.383, 12.256], [4.264, 9.238, 11.828], [5.42, 8.176, 10.142], [2.26, 1.358, 7.412], [3.602, 4.779, 7.681], [3.718, 9.927, 8.905], [9.374, 1.389, 11.787], [2.317, 4.683, 5.49], [8.954, 2.928, 11.973], [3.6, 2.024, 13.718], [7.567, 8.204, 8.737], [1.594, 2.268, 6.263], [10.159, 4.002, 5.652], [4.715, 6.122, 5.76], [6.066, 3.047, 6.566], [4.324, 2.216, 12.242], [5.627, 0.268, 10.221], [0.318, 7.854, 8.171], [0.245, 6.421, 8.945], [10.254, 1.112, 10.473], [8.157, 9.908, 6.636], [4.475, 8.41, 14.139], [4.162, 3.597, 8.623], [0.217, 4.668, 12.858], [5.39, 8.434, 12.798], [7.372, 3.883, 6.042], [3.384, 2.216, 8.224], [7.768, 0.681, 8.778], [3.17, 9.232, 7.529], [5.41, 7.195, 6.77], [4.218, 3.86, 10.207], [6.954, 6.096, 10.387], [1.073, 8.963, 12.149], [5.585, 6.609, 8.285], [2.811, 0.039, 6.636], [1.97, 2.124, 13.696], [9.612, 7.793, 7.05], [8.996, 4.578, 7.926], [4.389, 8.449, 6.838], [5.712, 3.369, 8.138], [1.423, 7.408, 11.798], [4.532, 9.9, 24.0], [4.562, 1.565, 20.215], [6.005, 9.902, 22.615], [1.816, 6.192, 16.874], [3.24, 8.158, 24.372], [8.525, 6.4, 22.42], [9.332, 5.383, 15.871], [9.561, -0.256, 20.095], [0.661, 3.087, 17.53], [8.528, 2.901, 22.422], [8.425, 0.034, 17.265], [4.533, 2.901, 24.002], [7.117, 4.654, 22.906], [2.939, -0.421, 18.847], [3.884, 6.185, 20.171], [6.0, 6.402, 22.612], [0.434, 1.15, 24.423], [0.433, 8.152, 24.425], [4.538, 5.138, 14.534], [7.877, 0.351, 14.744], [9.004, 3.256, 20.468], [0.557, 9.794, 18.015], [2.292, 3.069, 18.541], [3.279, 9.902, 22.414], [5.68, 8.15, 24.428], [5.519, 0.703, 16.274], [9.785, 2.901, 24.003], [0.264, 7.473, 16.881], [1.866, 4.655, 22.901], [1.723, 1.54, 16.527], [1.797, 1.16, 20.783], [4.441, 7.999, 20.654], [1.87, 1.153, 22.899], [0.749, 6.404, 22.61], [9.552, 7.066, 19.384], [7.12, 1.151, 22.908], [7.827, 5.094, 18.043], [6.194, 9.744, 19.523], [9.551, 9.056, 16.414], [7.863, 0.206, 19.218], [6.005, 2.902, 22.615], [7.271, 4.216, 20.567], [1.869, 8.153, 22.898], [0.754, 9.903, 22.609], [0.431, 4.652, 24.425], [5.678, 4.652, 24.428], [2.875, 9.235, 15.951], [2.961, 2.888, 20.32], [9.782, 6.402, 24.002], [8.531, 9.895, 22.422], [4.58, 4.233, 20.199], [3.595, 5.899, 16.01], [2.202, 4.82, 20.796], [4.412, 9.896, 20.251], [3.277, 2.904, 22.418], [9.787, 9.899, 24.001], [8.491, 4.654, 24.376], [8.494, 1.154, 24.377], [0.645, 6.194, 20.098], [3.237, 4.657, 24.372], [7.384, 1.546, 20.706], [1.408, 4.372, 16.068], [7.118, 8.152, 22.905], [3.273, 6.411, 22.416], [0.752, 2.904, 22.61], [3.241, 1.154, 24.371], [4.53, 6.403, 24.0], [5.681, 1.151, 24.428], [0.935, 9.928, 20.035], [5.44, 3.805, 17.769], [8.491, 8.151, 24.378], [6.027, 2.859, 19.68], [0.599, 1.378, 14.709], [9.234, 6.435, 17.71], [1.618, 6.035, 12.946], [9.973, 9.107, 12.263], [2.477, 6.537, 18.797], [1.417, 8.107, 20.763], [7.042, 1.85, 18.221], [6.182, 5.338, 17.419], [10.129, 4.697, 20.894], [7.122, 2.871, 15.662], [5.304, 6.398, 18.541], [0.417, -0.244, 15.467], [8.933, 8.422, 14.613], [5.842, 6.807, 12.721], [8.181, 7.747, 17.186], [2.045, -0.15, 17.139], [8.503, 9.622, 13.444], [1.975, 9.335, 13.456], [7.116, 1.256, 16.212], [10.47, 4.608, 14.92], [10.128, 2.744, 15.455], [6.209, 5.661, 15.641], [0.405, 5.154, 18.21], [3.89, 0.499, 14.184], [3.298, 5.506, 13.014], [1.139, 6.333, 14.61]]}, "run_times": ["melt and quench of 2 cells with the learned potential PET-MAD, 64 runs (170 atoms): 2,052 to 5,872 s each on 4 vCPUs (AMD EPYC, Intel Xeon).", "r²SCAN relaxation, 127 runs (170 atoms): 117 to 719 s each on 16 vCPUs (AMD EPYC, Intel Xeon).", "HSE06 single point, 4 runs (170 atoms): 478 to 1,026 s each on 16 vCPUs (AMD EPYC, Intel Xeon)."]}